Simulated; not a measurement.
{"formula": "SmBr3", "space_group": "Cmcm", "property": "relaxed structure and formation energy", "method": {"name": "r²SCAN+rVV10", "program": "our DFT code", "known_error": "On layered crystals in our tests, it missed measured formation enthalpies by 0.08 eV per atom and volumes by 1.9% on average. Its competing phases and elements may have used any of our builds. Put on one zero, their energies agreed within 0.13 meV per atom in nine of ten, but about one magnetic run in fifty ended in another state."}, "notes": ["The hull is built from a list of measured and predicted phases of these elements, in the same method. Most of those were relaxed by a learned potential and then loosely by DFT, which in a few left the potential's cell as it was.", "A label such as Br1 counts that element's sites, in the structure's order.", "Only estimates put some other structures of this formula higher, so one may still be lower. They rest partly on a stored DFT result in VASP's r²SCAN+rVV10, shifted by a fit to the scale of our DFT code's r²SCAN+rVV10, and partly on a structure that a learned potential relaxed, and DFT didn't.", "Sm is calculated as trivalent, with its 4f electrons held in the core, so their moment and levels are left out. Its PAW file is pslibrary's, regenerated with an added f projector that was set by agreement with VASP.", "Holding 4f in the core leaves false steps in formation energy from one lanthanide to the next. The energy above the hull mostly cancels these steps. A frozen 4f shell overstates the lanthanides' contraction. In our r²SCAN tests against measured cells, insulators' volumes were typically 2% too large with Pr or Nd and 1 to 2% too small with Dy to Tm, against 0.5% too large with Y, La or Lu. Sm's empty 4f level may really lie below the conduction band, and narrow the gap.", "The gap in r²SCAN+rVV10 is usually too narrow, unless a real 4f level lies inside it."], "structure": {"cell": {"a": 4.03, "b": 12.712, "c": 9.103}, "sites": [["Sm", "4c", 0, 0.2428, 0.25], ["Br", "4c", 0, 0.582, 0.25], ["Br", "8f", 0, 0.1458, 0.5657]], "relaxed_in": "r²SCAN+rVV10", "before_relaxation": {"source": "a calculated one from the Materials Project", "space_group": "Cmcm", "cell": {"a": 4.052, "b": 13.175, "c": 9.177}, "sites": [["Sm", "4c", 0, 0.2424, 0.25], ["Br", "4c", 0, 0.5878, 0.25], ["Br", "8f", 0, 0.1492, 0.5666]]}}, "values": {"formation_energy_eV_per_atom": -2.166, "energy_above_hull_meV_per_atom": 0, "band_gap_eV": 3.03, "gap_is_direct": false, "least_direct_gap_eV": 3.23, "density_g_per_cm3": 5.56, "volume_Å3_per_atom": 29.15, "magnetic_order_without_4f_moments": "none", "dimensions_of_bonding": 2, "is_polar": false, "nearest_neighbours_Å": {"Sm–Br": 2.87}, "neighbours": {"Sm": "8 Br (2 at 2.87, 4 at 2.98 and 2 at 3.13 Å)", "Br1": "2 Sm at 2.87 Å (89° apart)", "Br2": "3 Sm (2 at 2.98 and 1 at 3.13 Å)"}, "lowest_mixture_of_other_formulas": [{"formula": "Sm2Br5", "space_group": "P2_1/m", "share_of_atoms": 0.583, "formation_energy_eV_per_atom": -2.094, "structure_is_by_analogy": true}, {"formula": "SmBr4", "space_group": "P-1", "share_of_atoms": 0.417, "formation_energy_eV_per_atom": -1.705, "structure_is_from": "Alexandria"}], "energy_above_that_mixture_meV_per_atom": -235}, "measured": ["Measured: density 5.4 g/cm³ (rhombic).", "Measured: formation enthalpy -216 kcal/mol (298 K).", "Measured: formation enthalpy -857.3 kJ/mol, or -2.221 eV/atom (298 K).", "Measured: formation enthalpy -857.2 kJ/mol (powder, 298.15 K, solution calorimetry in HCl)."], "notes_on_the_results": {"notes": ["DFT reaches this structure both by itself and after a learned potential has taken the relaxation's first steps. No distortion of lower symmetry was looked for, except any that an order of spins or orbitals brings, so the crystal may be unstable against one.", "Through its 8 Br, Sm shares faces with 2 Sm, and edges with 4 Sm.", "The strongest bonds, judged by their lengths, form layers, and the shortest contact between those is Br–Br at 3.89 Å.", "The formation energy is relative to rhombohedral Sm and solid Br₂.", "No moments survive from a start with parallel spins.", "The band gap is indirect, from Γ to the zone-boundary point k = (0, 1, 0). The least direct gap lies at the zone-boundary point k = (0, 1, 0). Here k is in the reciprocal axes of the conventional cell."]}, "run_times": {"relaxation_and_ground_state": ["Our DFT code, r²SCAN+rVV10 single point, 2 runs (8 atoms, spin-polarised): 10 s (48 k-points) and 11 s (40 k-points) on 4 vCPUs (AMD EPYC).", "Our DFT code, r²SCAN+rVV10 relaxation, 4 runs (8 atoms): from 7 s (40 k-points, 2 steps) to 17 s (40 k-points, 9 steps) on 4 vCPUs (AMD EPYC), summing to 43 s.", "Our DFT code, r²SCAN+rVV10 relaxation (8 atoms, 162 k-points, 2 steps): 8 s on 16 vCPUs (AMD EPYC).", "Our DFT code, r²SCAN+rVV10 single point with band energies, 2 runs (8 atoms, 40 k-points): 8 s (bands at 9 k-points) and 12 s (bands at 63 k-points) on 4 vCPUs (AMD EPYC).", "Together these used 7.7 vCPU-minutes."]}}